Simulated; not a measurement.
{"material": "amorphous Ge₃₀Sn₉Te₆₁", "family": "infrared chalcogenide glasses", "design": {"base": "Te", "second": "Sn", "second_percent": 9, "third": "Ge", "third_percent": 30, "fourth": null, "fourth_percent": 0}, "nominal_atomic_percent": {"Ge": 30.0, "Sn": 9.0, "Te": 61.0}, "method": "One cell of this glass, which learned potentials quenched from the melt and DFT then relaxed. One cell's values scatter about the glass's. The melts were cooled under a load, which was chosen to bring six trial glasses near their measured densities. So fast a quench leaves more disorder than a real glass has, and the composition may really crystallise or unmix. VASP then calculated the cells in r²SCAN+rVV10 at one k-point, without spin. A cell counts as relaxed if no force is over 0.15 eV/Å. A learned potential proposes how the ions follow a strain or a field, and directions in which it slides are pinned. That can leave one cell's modulus a fifth too high. The moduli are Voigt's averages, an upper bound. Neighbours are counted within 0.4 Å of the sum of their covalent radii but not across four-membered rings, and their means are over the atoms. The mean bond length averages each kind of bond's median. The formation energy is from the elements' crystals and molecules, whose runs had their own cutoff and k-meshes, with no correction. The electrons' responses are plain r²SCAN's. The spectrum is of independent electrons on a finer mesh, with the empty bands raised by HSE06's shift. Tauc's line is fitted where α is 100,000 to 400,000 per cm. The index is at 1550 nm, from that spectrum alone. The index leaves out the defects' absorption, below the Tauc gap or under 0.25 eV in r²SCAN. A nearly gapless cell's index can be a fifth from the others'.", "check_against_measurements": {"summary": "Against measurements on chalcogenide films and glasses, this method's mean error, and its root-mean-square error in a change, were: density 3% low and 4% (32 cases, and 1 with no value); Young's modulus 14% low and 20% (32 cases); index 7% high and 11% (18 cases); dielectric constant κ 4% high and 24% (8 cases, and 2 with no value); Tauc gap 22% low and 29% (27 cases). Over amorphous materials of all sorts, they were 1% high and 2% for 50 bond lengths, and 1% high and 13% for 53 coordination numbers. Between like materials the Tauc gap did no better than predicting no change. There were too few cases to judge dielectric constant κ. No formation energy or thermal conductivity was compared.", "properties": {"density": {"bar": "met", "least_change_taken_as_resolved": "10%"}, "Young's modulus": {"bar": "missed, with an error in a change of 20%, against a bar of 13% and 44% for predicting no change", "least_change_taken_as_resolved": "22%"}, "refractive index": {"bar": "missed, with an error in a change of 11%, against a bar of 3.5% and 22% for predicting no change", "least_change_taken_as_resolved": "13%"}, "mean bond length": {"bar": "missed, with an error in a change of 2.7% among films, against a bar of 2% and 22% for predicting no change", "least_change_taken_as_resolved": "4%"}, "mean coordination number": {"bar": "missed, with an error in a change of 13% (15% among films), against a bar of 10% and 69% for predicting no change", "least_change_taken_as_resolved": "17%"}}, "failed": {"Tauc gap, between like materials": "an error in a change of 29%, against a bar of 9% and 24% for predicting no change"}}, "atoms_in_the_cell": {"Ge": 30, "Sn": 9, "Te": 61}, "density_g_per_cm3": 5.565, "youngs_modulus_gpa": 21.366, "mean_coordination": 2.8, "mean_bond_length_angstrom": 2.76, "formation_energy_ev_per_atom": 0.014, "refractive_index": 4.516, "tauc_gap_ev": 0.444, "bulk_modulus_gpa": 18.006, "shear_modulus_gpa": 8.204, "hse06_gap_between_levels_at_gamma_ev": 0.524, "failures": ["It gave no response to a field. Its gap in r²SCAN is under 0.25 eV, which is too narrow for a finite field."], "structure_from_the_learned_potential": {"cubic_cell_side_angstrom": 14.725, "positions_angstrom": {"Ge": [[9.663, 13.22, 1.908], [2.955, 14.399, 12.745], [9.463, 4.272, 8.844], [3.665, 6.952, 13.296], [8.195, 1.5, 1.489], [7.524, 4.984, 7.438], [3.409, 11.727, 10.536], [9.44, 6.731, 2.791], [5.562, 3.113, 10.503], [7.872, 10.992, 5.031], [13.025, 0.464, 10.978], [10.307, 10.882, 12.33], [5.144, 11.203, 7.514], [1.346, 8.457, 1.852], [3.173, 1.121, 4.97], [0.229, 2.798, 13.365], [3.696, 4.643, 5.361], [6.202, 7.583, 5.92], [12.415, 9.047, 9.803], [5.838, 4.501, 0.465], [12.491, 8.469, 14.096], [12.539, 13.108, 2.354], [0.855, 5.209, 13.013], [6.348, 14.504, 4.186], [13.604, 10.834, 2.324], [11.731, 12.999, 9.388], [12.148, 4.41, 11.509], [10.622, 2.119, 8.885], [12.549, 8.746, 3.198], [4.003, 10.536, 14.224]], "Sn": [[7.932, 9.258, 0.872], [6.111, 13.478, 14.57], [13.526, 10.834, 6.335], [7.793, 3.797, 4.084], [14.632, 5.271, 3.762], [8.224, 10.736, 9.338], [1.829, 8.445, 6.07], [12.721, 0.14, 5.788], [5.035, 0.295, 8.426]], "Te": [[7.235, 12.772, 7.252], [12.226, 3.518, 3.732], [4.316, 6.53, 7.38], [3.92, 9.33, 1.751], [13.567, 7.645, 5.377], [8.537, 4.059, 1.006], [14.387, 2.925, 10.768], [9.637, 7.28, 13.956], [10.38, 10.869, 0.224], [2.67, 2.771, 3.028], [5.658, 1.224, 1.934], [0.834, 11.066, 4.079], [5.862, 2.547, 13.141], [3.041, 2.163, 13.624], [10.971, 10.616, 7.991], [13.773, 14.451, 13.461], [11.84, 5.514, 8.713], [10.173, 14.671, 7.573], [5.354, 9.808, 9.667], [3.322, 2.399, 9.513], [12.639, 6.772, 1.532], [7.176, 12.147, 2.627], [6.685, 6.614, 3.497], [2.995, 12.879, 0.196], [2.718, 9.223, 12.401], [2.861, 6.778, 3.964], [1.252, 1.47, 6.759], [9.399, 0.859, 3.672], [1.212, 4.251, 6.437], [2.066, 6.097, 0.498], [0.705, 6.943, 8.381], [7.407, 1.655, 9.474], [14.127, 13.25, 7.828], [14.681, 1.961, 2.216], [2.967, 12.513, 7.929], [12.166, 1.141, 0.671], [1.079, 13.7, 11.166], [6.482, 10.701, 13.384], [8.955, 14.603, 14.32], [9.019, 12.827, 11.187], [12.615, 3.729, 14.362], [12.726, 3.096, 7.644], [13.706, 6.838, 12.154], [10.281, 5.2, 4.904], [0.184, 14.085, 3.379], [11.411, 12.443, 4.707], [0.244, 9.636, 8.921], [10.708, 1.712, 11.463], [2.856, 5.489, 11.329], [12.798, 11.035, 11.589], [5.411, 1.959, 6.021], [5.15, 13.776, 11.486], [5.228, 9.954, 5.189], [8.366, 7.579, 7.304], [9.358, 8.556, 11.461], [10.031, 9.166, 3.764], [6.218, 6.781, 13.743], [6.356, 5.617, 9.882], [8.743, 4.88, 11.282], [3.762, 13.446, 4.29], [0.044, 10.147, 0.098]]}}, "structure_relaxed_by_dft": {"cubic_cell_side_angstrom": 14.875, "positions_angstrom": {"Ge": [[9.727, 13.439, 2.181], [3.017, 14.376, 12.627], [9.46, 4.245, 9.063], [3.688, 7.097, 13.377], [8.185, 1.548, 1.467], [7.588, 5.054, 7.626], [3.149, 11.699, 10.366], [10.554, 6.577, 2.249], [5.497, 3.16, 10.411], [8.041, 10.995, 5.289], [13.182, 0.619, 10.98], [10.449, 10.971, 12.489], [5.087, 11.145, 7.556], [1.591, 8.635, 1.983], [3.116, 1.632, 4.795], [14.847, 2.866, 13.63], [3.47, 5.004, 6.099], [6.351, 7.523, 6.018], [12.543, 9.159, 10.067], [5.66, 4.546, 0.4], [12.549, 8.51, 14.274], [12.918, 13.221, 2.374], [0.698, 5.315, 13.34], [6.53, 14.805, 4.258], [13.987, 10.933, 2.45], [11.635, 12.95, 9.545], [12.308, 4.545, 11.627], [10.571, 2.045, 8.993], [12.937, 8.834, 3.309], [4.2, 10.727, 14.411]], "Sn": [[8.408, 9.538, 1.021], [6.091, 14.029, 14.234], [13.64, 10.919, 6.526], [8.112, 4.086, 4.087], [0.068, 5.125, 4.094], [8.263, 10.523, 9.529], [1.704, 8.564, 6.19], [12.59, 0.081, 6.153], [4.786, 0.267, 8.307]], "Te": [[7.237, 12.643, 7.439], [12.873, 3.082, 3.55], [4.366, 6.845, 7.743], [4.125, 9.51, 1.776], [13.73, 7.745, 5.59], [8.348, 4.132, 1.0], [14.535, 3.119, 10.937], [9.826, 7.308, 14.359], [10.641, 11.257, 0.207], [2.295, 3.237, 2.864], [5.676, 0.992, 1.911], [0.982, 11.234, 4.315], [5.785, 2.612, 13.111], [3.102, 1.966, 13.554], [11.015, 10.633, 8.101], [13.926, 14.6, 13.441], [11.868, 5.45, 8.881], [10.092, 14.71, 7.707], [5.166, 9.751, 9.718], [3.238, 2.428, 9.49], [13.21, 6.842, 1.554], [7.258, 12.414, 3.046], [6.771, 6.646, 3.598], [3.096, 13.037, 0.088], [2.821, 9.445, 12.579], [2.839, 6.669, 4.191], [1.212, 1.467, 6.573], [9.585, 1.017, 3.577], [0.997, 4.222, 6.843], [2.185, 6.293, 0.521], [0.801, 7.112, 8.641], [7.236, 1.681, 9.253], [14.149, 13.371, 7.999], [0.025, 1.667, 1.889], [2.832, 12.371, 7.72], [12.223, 0.884, 0.608], [1.027, 13.884, 11.105], [6.679, 11.117, 13.737], [8.999, 14.652, 14.583], [9.1, 12.819, 11.21], [12.332, 3.59, 14.457], [12.541, 3.049, 7.514], [13.823, 7.016, 12.234], [10.877, 5.128, 4.516], [0.443, 14.036, 3.339], [11.595, 12.607, 4.678], [0.214, 9.779, 9.135], [10.778, 1.709, 11.563], [2.745, 5.423, 11.651], [12.939, 11.218, 11.749], [5.12, 3.006, 5.774], [5.033, 13.715, 11.075], [5.411, 9.891, 5.252], [8.52, 7.634, 7.415], [9.59, 8.573, 11.72], [10.326, 8.959, 3.553], [6.226, 6.806, 13.884], [6.41, 5.701, 10.059], [8.673, 4.708, 11.516], [3.864, 14.06, 4.538], [0.238, 10.169, 0.204]]}}, "run_times": ["melt and quench on a learned NEP in LAMMPS, and an anneal on PET-MAD-S 1.6, 6 runs (100 atoms): 1,026 to 1,368 s each on 4 vCPUs (AMD EPYC).", "r²SCAN+rVV10 relaxation in VASP, 6 runs (100 atoms): 540 to 1,854 s each on 16 vCPUs (AMD EPYC, Intel Xeon).", "r²SCAN response to a field in VASP, with no result, 3 runs: 124 to 167 s each on 16 vCPUs (AMD EPYC).", "r²SCAN+rVV10 elastic constants in VASP, 6 runs (100 atoms): 1,029 to 1,962 s each on 16 vCPUs (AMD EPYC).", "HSE06 levels in VASP, 4 runs (100 atoms): 192 to 463 s each on 16 vCPUs (AMD EPYC).", "r²SCAN optical spectrum in VASP, 4 runs (100 atoms): 410 to 949 s each on 16 vCPUs (AMD EPYC, Intel Xeon).", "r²SCAN response to a field in VASP (100 atoms): 8,443 s on 16 vCPUs (AMD EPYC).", "r²SCAN+rVV10 force constants in VASP (100 atoms): 544 s on 16 vCPUs (Intel Xeon)."]}